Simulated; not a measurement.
{"formula": "Sr2MgNbO6", "space_group": "Fm-3m", "property": "optical response and colour of a metal", "method": {"name": "r²SCAN", "program": "dft", "known_error": "In our tests on 21 metals, its reflectance near 633 nm missed the measured one by 4 percentage points in the median, but by 19 to 28 in copper, TiN and AuAl₂, and in an earlier test by 38 in VN."}, "notes": ["The spectrum is that of independent particles, without local fields or spin–orbit coupling. The free electrons' damping isn't calculated, but taken as 0.1 eV. The transitions between bands are smeared by 0.1 eV, and their lifetimes, which would smooth peaks and dips, are left out.", "A reflectance is a flat surface's at normal incidence, and the colour is that of its mirror reflection in daylight. They and ε are means over polarisations. The film is free-standing and has that mean ε, and the sunlight is AM1.5G. The sphere is far smaller than the wavelength, and a value for a range is a mean over photon energy.", "These are the figures of the magnetic order that is given, and can change much with that order. The plasma energy and colour can be far off if the moments are false.", "The lowest plasmon is taken as the first energy at which ε₁ rises through zero with an ε₂ under 2, or under 5 if that zero is sharp. The strongest peak of energy loss can lie far higher.", "The remaining notes are on the crystal's structure and ground state.", "r²SCAN can give a metal moments that are too large, or that the real one lacks, and can choose the wrong order."], "caution": "The crystal's structure or ground state is in some doubt; see the notes after the results.", "values": {"unscreened_plasma_energy_of_free_electrons_eV": 2.02, "lowest_plasmon_eV": 1.27, "interband_onset_eV": null, "width_of_clear_window_above_plasmon_eV": 3.29, "reflectance_percent": {"450 nm": 10, "550 nm": 7, "633 nm": 4, "650 nm": 4}, "permittivity_at_633_nm": {"ε1": 2.3, "ε2": 0.17}, "interband_ε2": {"0.5 eV": 7.0, "0.75 eV": 4.0, "1 eV": 1.2, "1.25 eV": 0.48, "1.5 eV": 0.44, "2 eV": 0.09, "3 eV": 0.04, "5 eV": 5.4}, "colour_CIELAB": {"L*": 31, "a*": -3, "b*": -10, "C*": 11}, "sunlight_absorbed_by_an_opaque_piece_percent": 80, "daylight_through_a_10_nm_film_percent": 98, "absorption_of_a_small_sphere_in_water_um2_per_um3": {"400 to 700 nm": 0.51, "700 to 1350 nm": 15}, "mean_interband_ε2_from_800_to_2500_nm": 2.1}, "structure": {"cell": {"a": 8.004}, "sites": [["Sr", "8c", 0.25, 0.25, 0.25], ["Mg", "4a", 0, 0, 0], ["Nb", "4b", 0.5, 0.5, 0.5], ["O", "24e", 0.2537, 0, 0]], "relaxed_in": "r²SCAN", "starting_structure": "a calculated one from the Open Quantum Materials Database"}, "ground_state": {"method": "r²SCAN", "program": "dft", "energy_above_hull_meV_per_atom": 91, "magnetic_order": "ferromagnetic"}, "notes_on_the_results": {"notes": ["With the transitions between bands, the lowest plasmon lies at 1.27 eV, where the mean ε₁ rises through zero and ε₂, with the free electrons' part, is 0.66.", "Up to 8 eV, the mean ε₂ of the transitions between bands has a local peak of 5.8 at 5.2 eV. It is already over 1 at 0.3 eV, the lowest energy that is looked at, so no onset is given. But it falls under 1 higher up. Counting only energies below 5 eV, it stays there longest from 1.05 eV, and that stretch ends at 4.56 eV. It stays under 1 from the plasmon up to 4.56 eV, which is a clear window of 3.29 eV.", "Between 0.5 and 5 eV, a small sphere of it in water absorbs with its most prominent peak at 0.99 eV, where its cross-section for each volume is 56 μm² per μm³ and ε is −3.0 + 1.7i. The sphere's plasmon needs ε₁ near −3.5 and a small ε₂.", "The remaining notes are on the crystal's structure and ground state.", "The crystal's carriers and moments are those of holes in its anions' p bands. A functional without exact exchange spreads such holes too far, and so can a hybrid on the same symmetric structure. A real crystal would probably trap them, on single anions or in bonds between two, and not be a magnetic metal."]}, "run_times": {"this_property": ["r²SCAN single point with independent-particle optics (10 atoms, 9×9×9 k-mesh, 96 bands, k·p interpolation between the k-points, spin-polarised): 1.7 min on 4 vCPUs (Intel Xeon)."]}}